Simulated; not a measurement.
{"material": "amorphous Zr₉₁Ti₉ oxide", "family": "amorphous high-κ oxides", "design": {"base": "Zr", "second": "Ti", "second_percent": 9, "third": null, "third_percent": 0, "fourth": null, "fourth_percent": 0, "nitrogen": 0}, "nominal_atomic_percent": {"O": 66.67, "Ti": 3.0, "Zr": 30.33}, "method": "One cell of this glass, which learned potentials quenched from the melt and DFT then relaxed. One cell's values scatter about the glass's. Springs kept the hot anions from pairing. So fast a quench leaves more disorder than a real glass has, and the composition may really crystallise or unmix. VASP then calculated the cells in r²SCAN+rVV10 at one k-point, without spin. A cell counts as relaxed if no force is over 0.15 eV/Å. A learned potential proposes how the ions follow a strain or a field, and directions in which it slides are pinned. That can leave one cell's modulus a fifth too high. The moduli are Voigt's averages, an upper bound. Neighbours are counted within 1.32 times the cation's usual distance to its three nearest anions, and their means are over the cations. The mean bond length averages each kind of bond's median. The formation energy is from the elements' crystals and molecules, whose runs had their own cutoff and k-meshes, with no correction. The electrons' responses are plain r²SCAN's. The spectrum is of independent electrons on a finer mesh, with the empty bands raised by HSE06's shift. Tauc's line is fitted where α is 30,000 to 200,000 per cm, and no gap is given where it ends well below the cells' lowest transitions. The index is at 633 nm, from ε∞ in a finite field, with that spectrum's dispersion.", "check_against_measurements": {"summary": "Against measurements on dense films and bulk glasses of oxides and oxynitrides, this method's mean error, and its root-mean-square error in a change, were: density 1% low and 5% (45 cases); Young's modulus 18% low and 21% (29 cases); index 1% high and 3% (34 cases); dielectric constant κ 3% low and 37% (76 cases); Tauc gap 13% low and 23% (31 cases, and 1 with no value). Over amorphous materials of all sorts, they were 1% high and 2% for 50 bond lengths, and 1% high and 13% for 53 coordination numbers. No formation energy or thermal conductivity was compared.", "properties": {"density": {"bar": "met", "least_change_taken_as_resolved": "12%"}, "Young's modulus": {"bar": "missed, with an error in a change of 21% (23% among films), against a bar of 11% and 64% for predicting no change", "least_change_taken_as_resolved": "26%"}, "refractive index": {"bar": "missed, with an error in a change of 4.1% among films, against a bar of 3.5% and 19% for predicting no change", "least_change_taken_as_resolved": "7%"}, "dielectric constant κ": {"bar": "missed, with an error in a change of 37% (45% among films), against a bar of 15% and 90% for predicting no change", "least_change_taken_as_resolved": "57%"}, "Tauc gap": {"bar": "missed, with an error in a change of 23%, against a bar of 9% and 39% for predicting no change", "least_change_taken_as_resolved": "26%"}, "mean bond length": {"bar": "missed, with an error in a change of 2.7% among films, against a bar of 2% and 22% for predicting no change", "least_change_taken_as_resolved": "4%"}, "mean coordination number": {"bar": "missed, with an error in a change of 13% (15% among films), against a bar of 10% and 69% for predicting no change", "least_change_taken_as_resolved": "17%"}}}, "known_limit": "In the comparison with measurements, five of nine films with much La or Zr had a calculated κ of 1.6 to 1.8 times the measured one, though two of LaLuO₃ had a third too little. So a rise in κ that comes from adding either may not be real.", "atoms_in_the_cell": {"O": 66, "Ti": 3, "Zr": 30}, "density_g_per_cm3": 5.472, "youngs_modulus_gpa": 152.742, "mean_coordination": 6.455, "mean_bond_length_angstrom": 2.113, "formation_energy_ev_per_atom": -3.633, "static_dielectric_constant": 26.158, "refractive_index": 2.232, "tauc_gap_ev": 4.702, "bulk_modulus_gpa": 141.222, "shear_modulus_gpa": 57.868, "electronic_dielectric_constant": 4.802, "hse06_gap_between_levels_at_gamma_ev": 4.33, "failures": [], "structure_from_the_learned_potential": {"cubic_cell_side_angstrom": 10.627, "positions_angstrom": {"O": [[6.731, 2.924, 8.6], [0.539, 10.368, 5.531], [5.71, 5.312, 9.104], [1.079, 4.364, 6.998], [5.426, 4.751, 2.794], [8.688, 6.304, 1.994], [7.577, 9.741, 1.385], [7.529, 10.144, 6.686], [9.378, 2.701, 1.348], [10.448, 2.866, 9.751], [3.44, 0.25, 4.988], [5.948, 7.201, 2.473], [9.814, 8.397, 0.391], [1.797, 3.802, 1.23], [7.94, 4.022, 3.435], [1.804, 9.56, 3.378], [2.446, 1.724, 2.469], [4.898, 8.131, 5.159], [9.952, 8.627, 3.165], [2.273, 9.16, 8.608], [4.181, 4.67, 0.609], [9.466, 8.512, 6.151], [7.068, 9.37, 9.132], [2.006, 1.672, 10.016], [10.39, 3.623, 4.146], [5.55, 0.952, 6.482], [10.557, 1.786, 7.111], [7.126, 9.421, 4.181], [4.745, 1.493, 9.06], [4.564, 3.807, 7.231], [10.206, 9.592, 8.648], [3.12, 5.63, 5.586], [7.187, 7.143, 10.559], [2.396, 8.42, 5.675], [6.827, 6.952, 7.375], [7.501, 4.46, 0.361], [2.805, 4.018, 9.015], [6.952, 2.964, 5.796], [0.064, 0.961, 2.838], [10.328, 0.288, 0.459], [8.729, 4.636, 8.673], [2.225, 2.749, 5.111], [4.587, 7.301, 0.063], [0.536, 5.844, 3.012], [2.942, 4.979, 3.204], [7.283, 1.142, 10.582], [2.31, 10.105, 0.65], [4.79, 9.539, 8.003], [1.775, 7.781, 0.758], [8.583, 5.157, 6.108], [9.517, 7.039, 8.742], [4.661, 9.923, 2.72], [1.358, 6.71, 8.004], [0.183, 6.294, 5.37], [4.068, 7.076, 7.894], [8.531, 0.966, 8.581], [0.291, 5.853, 0.005], [8.007, 7.038, 4.364], [4.734, 2.667, 4.169], [4.992, 2.268, 0.959], [3.35, 7.582, 3.004], [4.823, 10.071, 0.093], [8.836, 1.071, 5.033], [2.686, 1.312, 7.544], [5.898, 5.253, 5.323], [7.039, 1.517, 3.079]], "Ti": [[6.289, 3.747, 4.302], [3.393, 8.612, 7.244], [3.679, 9.2, 4.214]], "Zr": [[5.905, 5.75, 0.955], [3.221, 0.201, 9.489], [3.971, 2.129, 6.18], [6.444, 0.592, 8.335], [8.897, 6.01, 10.488], [3.723, 8.707, 1.243], [8.414, 2.845, 9.95], [9.237, 5.5, 3.883], [1.494, 4.679, 4.689], [4.754, 3.51, 9.533], [1.703, 5.788, 1.454], [0.622, 7.972, 9.43], [8.712, 10.043, 10.167], [7.803, 8.106, 2.547], [6.916, 0.648, 4.966], [1.625, 0.971, 4.23], [3.75, 3.267, 2.225], [7.463, 8.194, 5.889], [6.003, 0.543, 1.452], [4.543, 6.246, 4.054], [1.218, 2.61, 8.281], [10.078, 5.693, 7.328], [0.733, 2.089, 0.978], [6.852, 4.604, 7.245], [9.626, 0.063, 6.935], [0.5, 9.507, 1.685], [2.922, 5.406, 7.589], [0.45, 8.451, 4.879], [9.067, 2.255, 3.308], [5.844, 7.688, 9.032]]}}, "structure_relaxed_by_dft": {"cubic_cell_side_angstrom": 10.61, "positions_angstrom": {"O": [[6.709, 2.931, 8.589], [0.55, 10.327, 5.536], [5.69, 5.32, 9.141], [1.086, 4.364, 6.976], [5.44, 4.723, 2.781], [8.687, 6.283, 1.979], [7.576, 9.753, 1.383], [7.492, 10.105, 6.665], [9.351, 2.663, 1.335], [10.43, 2.849, 9.728], [3.434, 0.25, 5.006], [5.934, 7.195, 2.456], [9.77, 8.368, 0.394], [1.779, 3.773, 1.243], [7.946, 4.008, 3.433], [1.814, 9.541, 3.389], [2.447, 1.702, 2.484], [4.956, 8.12, 5.147], [9.938, 8.59, 3.164], [2.232, 9.168, 8.637], [4.123, 4.688, 0.624], [9.436, 8.478, 6.115], [7.04, 9.355, 9.121], [2.01, 1.686, 9.992], [10.391, 3.596, 4.127], [5.54, 0.952, 6.462], [10.547, 1.772, 7.071], [7.139, 9.404, 4.138], [4.734, 1.502, 9.045], [4.563, 3.835, 7.229], [10.165, 9.565, 8.611], [3.128, 5.635, 5.564], [7.171, 7.14, 10.559], [2.423, 8.4, 5.678], [6.782, 6.936, 7.367], [7.489, 4.454, 0.37], [2.793, 4.015, 8.995], [6.946, 2.963, 5.794], [0.061, 0.927, 2.836], [10.334, 0.258, 0.442], [8.719, 4.637, 8.658], [2.238, 2.75, 5.11], [4.555, 7.303, 0.079], [0.56, 5.808, 2.985], [2.965, 4.976, 3.191], [7.266, 1.142, 10.544], [2.322, 10.125, 0.684], [4.736, 9.553, 8.009], [1.758, 7.795, 0.787], [8.562, 5.17, 6.09], [9.485, 7.036, 8.722], [4.679, 9.931, 2.743], [1.348, 6.728, 7.969], [0.189, 6.273, 5.345], [4.037, 7.081, 7.912], [8.516, 0.965, 8.552], [0.313, 5.853, 10.594], [7.968, 7.006, 4.327], [4.738, 2.644, 4.162], [4.983, 2.282, 0.948], [3.362, 7.588, 3.034], [4.826, 10.056, 0.109], [8.815, 1.049, 5.014], [2.683, 1.31, 7.532], [5.899, 5.24, 5.306], [7.019, 1.536, 3.075]], "Ti": [[6.295, 3.726, 4.284], [3.34, 8.617, 7.276], [3.707, 9.19, 4.229]], "Zr": [[5.891, 5.728, 0.945], [3.218, 0.206, 9.49], [3.967, 2.136, 6.18], [6.429, 0.6, 8.319], [8.89, 6.015, 10.473], [3.717, 8.706, 1.268], [8.395, 2.848, 9.933], [9.233, 5.498, 3.862], [1.499, 4.671, 4.666], [4.735, 3.508, 9.535], [1.742, 5.759, 1.419], [0.603, 7.967, 9.412], [8.693, 10.035, 10.14], [7.799, 8.096, 2.52], [6.89, 0.631, 4.945], [1.617, 0.966, 4.24], [3.74, 3.25, 2.235], [7.418, 8.16, 5.855], [6.001, 0.546, 1.451], [4.565, 6.235, 4.042], [1.207, 2.61, 8.252], [10.056, 5.693, 7.312], [0.734, 2.055, 0.966], [6.834, 4.607, 7.231], [9.595, 0.05, 6.902], [0.505, 9.471, 1.691], [2.925, 5.403, 7.559], [0.463, 8.418, 4.87], [9.063, 2.238, 3.299], [5.816, 7.681, 9.031]]}}, "run_times": ["melt and quench on the learned potential PET-MAD-S 1.6 (with VASP's single points, to correct its pressure), 6 runs (99 atoms): 4,613 to 10,746 s each on 4 vCPUs (AMD EPYC, Intel Xeon).", "r²SCAN+rVV10 relaxation in VASP, 6 runs (99 atoms): 344 to 1,028 s each on 16 vCPUs (AMD EPYC, Intel Xeon).", "r²SCAN response to a field in VASP, 4 runs (99 atoms): 1,100 to 2,241 s each on 16 vCPUs (AMD EPYC, Intel Xeon).", "r²SCAN+rVV10 force constants in VASP, 4 runs (99 atoms): 527 to 772 s each on 16 vCPUs (AMD EPYC, Intel Xeon).", "r²SCAN+rVV10 elastic constants in VASP, 6 runs (99 atoms): 901 to 1,405 s each on 16 vCPUs (AMD EPYC, Intel Xeon).", "HSE06 levels in VASP, 4 runs (99 atoms): 194 to 320 s each on 16 vCPUs (AMD EPYC, Intel Xeon).", "r²SCAN optical spectrum in VASP, 4 runs (99 atoms): 689 to 782 s each on 16 vCPUs (AMD EPYC, Intel Xeon)."]}